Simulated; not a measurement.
{"formula": "AgCuHgSiSe4", "space_group": "I-4", "property": "point defect", "of": {"defect": "Hg on Ag's site"}, "method": {"name": "HSE06 supercell at one k-point, with the atoms held where r²SCAN left them after a search in PBEsol, and corrected for its size", "program": "VASP 6.6.1, with our DFT code for the band gap and the permittivities, and pydefect 0.10.1 for the correction", "known_error": "This sort of defect wasn't checked systematically, but donors' levels deeper than 0.1 eV were 0.3 eV from measured ones on average, and anion vacancies' 0.5 eV."}, "notes": ["A shallow level's depth isn't the hybrid's own, since the model takes its mass and permittivity from the study in r²SCAN.", "The remaining notes are on the crystal's structure and ground state.", "r²SCAN puts Cu's and Ag's filled d levels too high, so such a compound's gap is typically 0.6 to 1.1 eV too narrow, and can close."], "caution": "Some of these results are doubtful; see the notes after them.", "structure": {"cell": {"a": 5.864, "c": 11.209}, "sites": [["Ag", "2a", 0, 0, 0], ["Cu", "2b", 0, 0, 0.5], ["Hg", "2c", 0, 0.5, 0.25], ["Si", "2d", 0, 0.5, 0.75], ["Se", "8g", 0.2034, 0.2641, 0.6251]], "relaxed_in": "r²SCAN", "starting_structure": "a calculated one from the Open Quantum Materials Database"}, "values": {"host_band_gap_eV": 0.85, "stable_charges": [1, 0], "further_charges_may_be_stable": true, "transition_levels": [{"charges": "+1/0", "above_valence_band_eV": 0.85, "below_conduction_band_eV": 0.0, "kind": "shallow donor"}]}, "ground_state": {"method": "r²SCAN", "program": "our DFT code", "energy_above_hull_meV_per_atom": 8, "magnetic_order": "none"}, "notes_on_the_results": {"notes": ["Charges from +1 to −1 were calculated, in a supercell of 48 atoms whose images lie 10.8 Å apart. There, at one mean-value k-point, away from Γ, VASP relaxed seven defect structures with PBEsol, and then, with r²SCAN, the best at each charge that the defect held. A relaxation stops, often at its first step in the second functional, once it is predicted to gain under 4 meV more in the first or 8 meV in the second, and that gain is counted. One that runs out of steps may have up to 50 meV left. The size correction (after Kumagai and Oba) uses a static permittivity of 11.9 to 18.4 by axis, from our DFT code's perturbation theory with r²SCAN. That functional gives this crystal a direct gap of only 0.17 eV, so the permittivity is a rough one, from a coarse k-mesh that avoids the points of high symmetry.", "VASP then ran HSE06 on two of the defect's structures and on the perfect cell, with the atoms held. Those are the states that were stable in r²SCAN or might become so, and the hybrid hasn't tested any other charge. The valence-band top is the perfect cell's highest level, moved by r²SCAN's step from its k-point to the true top, and the gap of 0.8 eV is HSE06's by our DFT code. These values leave out spin–orbit coupling, which narrows the ground state's gap by 0.04 eV.", "As the Fermi level rises through the gap, the defect's charge goes from +1 to 0. (+1/0) is shallow: no deeper state of its electron was found, and a hydrogen-like model with a calculated band mass of 0.095 free-electron masses binds it by under 0.01 eV. No negative state was found to be stable in the gap.", "Counting from the valence-band top, the study from r²SCAN's energies, in the same gap, has (+1/0) shallow, under 0.01 eV from the conduction-band bottom by a hydrogen-like model.", "At a charge of +1, it has 4 Se at 2.70 Å, where Ag had 4 Se at 2.63 Å.", "In HSE06 some of the charge is in a band at a charge of 0, so that state is left out.", "At a charge of −1 the extra electrons spread widely from each of the search's usual starting structures that settled in PBEsol, whose conduction band lies too low. So three distorted starting structures were relaxed again at a k-point where that band lies 0.61 eV higher. None gave a settled structure with those electrons localised in the gap. A DX centre isn't ruled out.", "These further numbers aren't settled. A state at a charge of 0 isn't counted, since some of the charge is in a band. If it is counted, then by HSE06's own states, at +1 and 0, (+1/0) lies 0.50 eV inside the conduction band. The energy of so spread an electron depends on the cell. At its one k-point, the perfect crystal's lowest empty level lies 0.75 eV above the conduction-band bottom, and the electron gains up to 0.11 eV by exchange with itself.", "With so narrow a gap in r²SCAN the bands are far from parabolic, so the band mass is rough, and so is a shallow level's depth. Only the nearest neighbours are listed, so longer bonds may be left out."]}, "run_times": {"this_property": ["Our DFT code, r²SCAN single point (8 atoms, 4×4×4 k-mesh): 10 s on 4 vCPUs (AMD EPYC).", "Our DFT code, HSE06 single point with band energies, 2 runs (8 atoms, 75 k-points): 58 s (bands at 2 k-points) and 87 s (bands at 3 k-points) on 16 vCPUs (AMD EPYC).", "Our DFT code, HSE06 single point (8 atoms, 75 k-points): 43 s on 16 vCPUs (AMD EPYC).", "Our DFT code, r²SCAN single point with band energies (8 atoms, 5×5×5 k-mesh, bands at 4 k-points): 13 s on 4 vCPUs (AMD EPYC).", "Our DFT code, r²SCAN DFPT permittivity and Born charges with their ground state (8 atoms, 4×4×4 k-mesh): 3.9 min on 16 vCPUs (AMD EPYC).", "Our DFT code, r²SCAN DFPT Γ-point phonons with their ground state (8 atoms, 4×4×4 k-mesh): 9.1 min on 16 vCPUs (AMD EPYC).", "pydefect, finite-size charge corrections, 7 runs: 2 to 3 s each on 4 vCPUs (AMD EPYC), summing to 16 s.", "Its runs, timed or not, include those on the perfect crystal, and the semilocal search for the defect's structures."]}}